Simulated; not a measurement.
{"formula": "La5PtGe2", "space_group": "Pbam", "property": "plasma frequency and Fermi velocity", "method": {"name": "r²SCAN", "program": "The DFT code and BoltzTraP2 26.3.1", "known_error": "In our tests on 28 metals, its plasma frequencies missed the measured ones by 13% in the median and were mostly too high, most of all in the magnets Fe and FeSn, at 1.7 and 2.6 times the measured."}, "notes": ["BoltzTraP2 interpolated the bands from 548 irreducible k-points. The sums over the Fermi surface are at 300 K, without spin–orbit coupling. The plasma frequency is Drude's, unscreened. All electrons are taken to have one mean free path λ, which isn't calculated. Correlations that make electrons heavier are left out."], "values": {"plasma_frequency_eV": 1.57, "rms_fermi_velocity_1e5_m_per_s": 2.18, "resistivity_times_mean_free_path_1e-16_ohm_m2": 46.5, "lowest_plasma_frequency_eV": 1.0, "highest_plasma_frequency_eV": 2.23, "resistivity_times_mean_free_path_along_best_axis_1e-16_ohm_m2": 24.4, "resistivity_times_mean_free_path_along_worst_axis_1e-16_ohm_m2": 109}, "structure": {"cell": {"a": 8.123, "b": 12.706, "c": 4.611}, "sites": [["La", "2a", 0, 0, 0], ["La", "4g", 0.1633, 0.2844, 0], ["La", "4h", 0.187, 0.5683, 0.5], ["Pt", "2c", 0, 0.5, 0], ["Ge", "4h", 0.0619, 0.8298, 0.5]], "relaxed_in": "r²SCAN", "starting_structure": "a calculated one from the Alexandria database"}, "ground_state": {"method": "r²SCAN", "program": "dft", "energy_above_hull_meV_per_atom": 12, "magnetic_order": "none"}, "notes_on_the_results": {"notes": ["The plasma frequency is 2.23 eV along c, 1.20 along a and 1.00 along b, with a root mean square of 1.57. On their own k-mesh, these sums have 0.59 states per eV and atom at the Fermi level.", "The resistivity times λ is 24.4 × 10⁻¹⁶ Ω m² along c, 69.5 along a and 109 along b, with a harmonic mean of 46.5."]}, "run_times": {"this_property": ["r²SCAN single point with band energies, 7 runs (16 atoms, 135 k-points): from 23 s (bands at 40 k-points) to 65 s (bands at 548 k-points) on 16 vCPUs (AMD EPYC), summing to 5.5 min.", "BoltzTraP2, band interpolation and Boltzmann transport, 4 runs (16 atoms, 9 bands): from 3 s (40 irreducible k-points) to 5 s (548 irreducible k-points) on 4 vCPUs (AMD EPYC), summing to 15 s.", "Together these used 90 vCPU-minutes."]}}